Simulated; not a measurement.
{"formula": "Rb2Cu2HfSe4", "space_group": "C2/m", "property": "effective masses", "method": {"name": "r²SCAN+rVV10 without spin–orbit coupling or phonons, as the bare bands' conductivity masses, averaged over each edge's carriers at 300 K", "program": "The DFT code and BoltzTraP2 26.3.1", "known_error": "Our tests don't cover masses that fail their checks, or that are from a gap under 0.1 eV."}, "notes": ["Carrier masses, by BoltzTraP2 on the DFT code's bands in r²SCAN+rVV10 without spin–orbit coupling, whose gap is 0.07 eV. They are averaged over the carriers in all of a band edge's valleys at 300 K, with one relaxation time. The figures in these notes are only a guide, and aren't given as values.", "Values are capped at 50 mₑ. A heavier mass is only rough, and the interpolation's noise can make it far too light.", "The remaining notes are on the crystal's structure and ground state.", "r²SCAN+rVV10 puts Cu's and Ag's filled d levels too high, so such a compound's gap is typically 0.6 to 1.1 eV too narrow, and can close."], "caution": "Some of these results are doubtful; see the notes after them.", "structure": {"cell": {"a": 14.503, "b": 3.939, "c": 7.964, "beta": 108.54}, "sites": [["Rb", "4i", 0.1356, 0, 0.5626], ["Cu", "4i", 0.3161, 0, 0.0136], ["Hf", "2a", 0, 0, 0], ["Se", "4i", 0.1923, 0, 0.1745], ["Se", "4i", 0.4814, 0, 0.2209]], "relaxed_in": "r²SCAN+rVV10", "starting_structure": "a calculated one from the Alexandria database"}, "values": {"electron_mass_mₑ": null, "hole_mass_mₑ": null}, "ground_state": {"method": "r²SCAN+rVV10", "program": "dft", "energy_above_hull_meV_per_atom": 0, "magnetic_order": "none"}, "notes_on_the_results": {"notes": ["Electrons, whose edge lies at Γ: 0.22 mₑ along b, 0.75 at 4° from c and 3.00 at 4° from the normal to the bc plane, with a harmonic mean of 0.48. Their density-of-states mass, with all bands and valleys, is 0.69 mₑ. At the edge's own wavevector, the next band lies 1.49 eV higher. Among the states within 0.1 eV of the edge, that vertical distance falls to about 1.37 eV.", "Holes, whose edge lies at Γ: 0.28 mₑ along b, 1.07 along a and 110 normal to the ab plane, with a harmonic mean of 0.66. Their density-of-states mass, with all bands and valleys, is 1.72 mₑ. At the edge's own wavevector, the next band lies 0.47 eV lower. Among the states within 0.1 eV of the edge, that vertical distance falls to about 0.36 eV.", "With a gap under 0.1 eV the masses are unsure, since a slight error in the levels could close it, or change a light mass greatly."]}, "run_times": {"this_property": ["r²SCAN+rVV10 single point with band energies, 5 runs (9 atoms, 225 k-points): from 15 s (bands at 197 k-points) to 31 s (bands at 320 k-points) on 16 vCPUs (Intel Xeon), summing to 1.8 min.", "BoltzTraP2, band interpolation and Boltzmann transport (9 atoms, 3 bands, 512 irreducible k-points): 4 s on 4 vCPUs (AMD EPYC).", "Together these used 29 vCPU-minutes."]}}